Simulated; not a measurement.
{"formula": "SrCa2ZnO4", "space_group": "Cmcm", "property": "band gap", "method": {"name": "HSE06, without phonons or spin–orbit coupling, but for the values that name the coupling", "program": "dft"}, "values": {"band_gap_eV": 4.63, "gap_type": "direct", "valence_top_at": "Γ", "conduction_bottom_at": "Γ", "least_direct_gap_eV": 4.63, "band_gap_with_spin_orbit_eV": 4.63}, "structure": {"cell": {"a": 3.381, "b": 11.418, "c": 11.669}, "sites": [["Sr", "4c", 0, 0.1123, 0.25], ["Ca", "8f", 0, 0.3701, 0.0433], ["Zn", "4c", 0, 0.8446, 0.25], ["O", "4a", 0, 0, 0], ["O", "4c", 0, 0.4393, 0.25], ["O", "8f", 0, 0.2638, 0.6225]], "relaxed_in": "r²SCAN", "starting_structure": "a calculated one from the Alexandria database"}, "ground_state": {"method": "r²SCAN", "program": "dft", "energy_above_hull_meV_per_atom": 38, "band_gap_eV": 3.65, "magnetic_order": "none"}, "notes_on_the_results": {"notes": ["Spin–orbit coupling doesn't change the gap in r²SCAN on this structure, and so is taken not to change HSE06's."], "on_the_method": {"known_error": "In our tests on crystals other than halides to which it gave 4 to 6 eV, HSE06 missed 14 measured band gaps by 0.4 eV on average, nearly always too narrow, and 28 edges of absorption by as much, either way."}}, "run_times": {"this_property": ["HSE06 single point with band energies (16 atoms, 24 k-points, bands at 5 k-points): 15 s on 16 vCPUs (AMD EPYC).", "r²SCAN+SOC single point with band energies (16 atoms, 48 k-points, with a search for the band edges over many further k-points): 19 s on 16 vCPUs (AMD EPYC).", "Together these used 9.1 vCPU-minutes.", "Of these, the runs added for a study of the band edges with spin–orbit coupling (methods run: r²SCAN+SOC) used 5.1 vCPU-minutes.", "A calculation may also rest on runs that weren't added for it."]}}